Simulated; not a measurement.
{"formula": "NbNi2TeSe2", "space_group": "P2_1/m", "property": "plasma frequency and Fermi velocity", "method": {"name": "r²SCAN+rVV10", "program": "The DFT code and BoltzTraP2 26.3.1", "known_error": "In our tests on 28 metals, its plasma frequencies missed the measured ones by 13% in the median and were mostly too high, most of all in the magnets Fe and FeSn, at 1.7 and 2.6 times the measured."}, "notes": ["BoltzTraP2 interpolated the bands from 1716 irreducible k-points. The sums over the Fermi surface are at 300 K, without spin–orbit coupling. The plasma frequency is Drude's, unscreened. All electrons are taken to have one mean free path λ, which isn't calculated. Correlations that make electrons heavier are left out."], "caution": "The crystal's structure or ground state is in some doubt; see the notes after the results.", "values": {"plasma_frequency_eV": 1.92, "rms_fermi_velocity_1e5_m_per_s": 2.78, "resistivity_times_mean_free_path_1e-16_ohm_m2": 40.9, "lowest_plasma_frequency_eV": 0.59, "highest_plasma_frequency_eV": 3.04, "resistivity_times_mean_free_path_along_best_axis_1e-16_ohm_m2": 17.0, "resistivity_times_mean_free_path_along_worst_axis_1e-16_ohm_m2": 305}, "structure": {"cell": {"a": 7.257, "b": 3.524, "c": 10.061, "beta": 106.88}, "sites": [["Ni", "2e", 0.051, 0.25, 0.4328], ["Ni", "2e", 0.5924, 0.25, 0.0914], ["Nb", "2e", 0.2237, 0.25, 0.6963], ["Te", "2e", 0.6049, 0.25, 0.8379], ["Se", "2e", 0.7255, 0.25, 0.4949], ["Se", "2e", 0.9332, 0.25, 0.1823]], "relaxed_in": "r²SCAN+rVV10", "starting_structure": "a calculated one from the Open Quantum Materials Database"}, "ground_state": {"method": "r²SCAN+rVV10", "program": "dft", "energy_above_hull_meV_per_atom": 39, "magnetic_order": "none"}, "notes_on_the_results": {"notes": ["The plasma frequency is 3.04 eV along b, 1.19 at 20° from [101] and 0.59 along [10−1], with a root mean square of 1.92. On their own k-mesh, these sums have 0.37 states per eV and atom at the Fermi level.", "The resistivity times λ is 17.0 × 10⁻¹⁶ Ω m² along b, 87.9 at 22° from [101] and 305 at 3° from [10−1], with a harmonic mean of 40.9.", "The remaining notes are on the crystal's structure and ground state.", "Another structure of this formula, one from OQMD in space group P2_1/m too but with its atoms arranged differently, lies 14 meV per atom below the crystal."]}, "run_times": {"this_property": ["r²SCAN+rVV10 single point with band energies, 8 runs (12 atoms, 168 k-points): from 12 s (bands at 95 k-points) to 61 s (bands at 623 k-points) on 16 vCPUs (Intel Xeon), summing to 5.2 min.", "BoltzTraP2, band interpolation and Boltzmann transport, 4 runs (12 atoms, 6 bands): from 2 s (95 irreducible k-points) to 11 s (1,716 irreducible k-points) on 4 vCPUs (Intel Xeon), summing to 19 s.", "Together these used 84 vCPU-minutes."]}}